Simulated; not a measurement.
{"formula": "Hf2Ga2Al", "space_group": "Fdd2", "property": "plasma frequency and Fermi velocity", "method": {"name": "r²SCAN", "program": "The DFT code and BoltzTraP2 26.3.1", "known_error": "In our tests on 28 metals, its plasma frequencies missed the measured ones by 13% in the median and were mostly too high, most of all in the magnets Fe and FeSn, at 1.7 and 2.6 times the measured."}, "notes": ["BoltzTraP2 interpolated the bands from 195 irreducible k-points. The sums over the Fermi surface are at 300 K, without spin–orbit coupling. The plasma frequency is Drude's, unscreened. All electrons are taken to have one mean free path λ, which isn't calculated. Correlations that make electrons heavier are left out."], "values": {"plasma_frequency_eV": 3.59, "rms_fermi_velocity_1e5_m_per_s": 4.24, "resistivity_times_mean_free_path_1e-16_ohm_m2": 17.5, "lowest_plasma_frequency_eV": 2.91, "highest_plasma_frequency_eV": 4.13, "resistivity_times_mean_free_path_along_best_axis_1e-16_ohm_m2": 14.1, "resistivity_times_mean_free_path_along_worst_axis_1e-16_ohm_m2": 22.3}, "structure": {"cell": {"a": 9.332, "b": 13.925, "c": 5.378}, "sites": [["Hf", "16b", 0.074, 0.1983, 0], ["Ga", "16b", 0.0708, 0.1198, 0.5129], ["Al", "8a", 0, 0, 0.1618]], "relaxed_in": "r²SCAN", "starting_structure": "a calculated one, made by putting other elements into a structure from the Materials Project or the Crystallography Open Database and relaxing it with the learned potential PET-OMat"}, "ground_state": {"method": "r²SCAN", "program": "dft", "energy_above_hull_meV_per_atom": 0, "magnetic_order": "none"}, "notes_on_the_results": {"notes": ["The plasma frequency is 4.13 eV along c, 3.63 along a and 2.91 along b, with a root mean square of 3.59. On their own k-mesh, these sums have 0.48 states per eV and atom at the Fermi level.", "The resistivity times λ is 14.1 × 10⁻¹⁶ Ω m² along c, 17.8 along a and 22.3 along b, with a harmonic mean of 17.5."]}, "run_times": {"this_property": ["r²SCAN single point with band energies, 3 runs (10 atoms, 240 k-points): from 17 s (bands at 90 k-points) to 26 s (bands at 320 k-points) on 16 vCPUs (AMD EPYC), summing to 60 s.", "BoltzTraP2, band interpolation and Boltzmann transport, 2 runs (10 atoms, 4 bands): 3 s (90 irreducible k-points) and 4 s (195 irreducible k-points) on 4 vCPUs (AMD EPYC).", "Together these used 16 vCPU-minutes."]}}